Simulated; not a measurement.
{"formula": "Tb3Fe5O12", "space_group": "Ia-3d", "property": "relaxed structure and ground state", "method": {"name": "HSEsol", "program": "our DFT code", "in_general": "The crystal is relaxed with density functional theory in our DFT code, a plane-wave PAW code, using HSEsol, a hybrid of PBEsol with a quarter of exact exchange at short range, with spin. DFT starts from a learned potential's guess (PET-MAD or PET-OMat) where that lies near the starting structure, and from the starting structure too where the guess goes far. A few collinear magnetic orders are tried wherever a moment survives, and the relaxation keeps the starting symmetry unless such an order lowers it. All this is at 0 K, for perfectly ordered crystals, without zero-point energy, spin–orbit coupling, a Hubbard U or long-range dispersion forces. Here r²SCAN relaxes each crystal first and searches its magnetic orders. HSEsol then relaxes it again on a coarser k-mesh, and its energy is corrected to the usual mesh by the change that r²SCAN shows between the two. In HSE06, where we tested it, that leaves an error of about 2 meV per atom in an insulator, and up to 20 in a metal. Where both functionals give a crystal no moments and a gap of over 0.15 eV, and r²SCAN shows that the coarser mesh displaces its structure, that is corrected in the same way.", "caveats": ["Holding 4f in the core can leave false steps in formation energy against La and Lu, which keep it in the valence. We haven't measured them in HSEsol. A frozen 4f shell overstates the lanthanides' contraction. In our r²SCAN tests against measured cells, insulators' volumes were typically 2% too large with Pr or Nd and 1 to 2% too small with Dy to Tm, against 0.5% too large with Y, La or Lu.", "HSEsol keeps HSE06's screening length, which HSE06's authors chose partly by its agreement with 13 solids' measured band gaps, and this crystal may have been among them.", "Our PAW files hold the 4f electrons of Tb in the core, as those of a trivalent ion, so its 4f moments and levels are left out unless a method treats that shell by name."]}, "notes": ["Tb is calculated as trivalent, with its 4f electrons held in the core, so their moment and levels are left out. Its PAW file is pslibrary's, regenerated by Quantum ESPRESSO 7.5's atomic code with an added f projector that was set by agreement with VASP.", "Holding 4f in the core can leave false steps in formation energy against La and Lu, which keep it in the valence. We haven't measured them in HSEsol. A frozen 4f shell overstates the lanthanides' contraction. In our r²SCAN tests against measured cells, insulators' volumes were typically 2% too large with Pr or Nd and 1 to 2% too small with Dy to Tm, against 0.5% too large with Y, La or Lu."], "structure": {"cell": {"a": 12.285}, "sites": [["Tb", "24c", 0.125, 0, 0.25], ["Fe", "16a", 0, 0, 0], ["Fe", "24d", 0.375, 0, 0.25], ["O", "96h", 0.0275, 0.0566, 0.6503]], "relaxed_in": "HSEsol", "starting_structure": "a measured one from the Crystallography Open Database", "before_relaxation": {"space_group": "Ia-3d", "cell": {"a": 12.435}, "sites": [["Tb", "24c", 0.125, 0, 0.25], ["Fe", "16a", 0, 0, 0], ["Fe", "24d", 0.375, 0, 0.25], ["O", "96h", 0.0271, 0.0562, 0.6495]]}}, "values": {"volume_Å3_per_atom": 11.59, "density_g_per_cm3": 6.79, "formation_energy_eV_per_atom": -2.593, "band_gap_eV": 3.02, "least_direct_gap_eV": 3.15, "magnetic_order_without_4f_moments": "ferrimagnetic", "net_spin_moment_without_4f_moments_μB_per_formula_unit": 5.0, "largest_atomic_spin_moment_without_4f_moments_μB": 3.99}, "measured": ["Measured at an unlisted temperature: a = 12.435 Å (Izvestiya Akademii Nauk SSSR, Neorganicheskie Materialy 9, 809, 1973; COD 1525935). The relaxed volume is 3.6% smaller. In the measured cell, the relaxed fractional coordinates put every atom within 0.02 Å of its measured place."], "notes_on_the_results": {"notes": ["Relaxed Tb₃Fe₅O₁₂: space group Ia-3d, 80 atoms in the primitive cell, 11.59 Å³ per atom, 6.79 g/cm³", "Neighbours: Tb has 8 O (4 at 2.34 and 4 at 2.42 Å). Fe1 has 6 O at 2.00 Å [FeO₆ octahedron, angles 84 to 96°]. Fe2 has 4 O at 1.85 Å [FeO₄ tetrahedron, angles 99 to 115°]. O has 2 Fe at 1.85 and 2.00 Å (126° apart) and 2 Tb at 2.34 and 2.42 Å. The shortest Tb–Fe distance is 3.07 Å, Fe–Fe 3.43 Å and Tb–Tb 3.76 Å.", "Formation energy: −2.593 eV per atom, from hcp Tb (space group P6_3/mmc, with weak ferromagnetic 5d moments in HSEsol), ferromagnetic bcc Fe (space group Im-3m) and O₂ molecules.", "Magnetism: undecided, since a doubled cell would be over our limit of 80 atoms, and so no order that alternates from cell to cell was tried. The results here are for the lowest order that was found without doubling the cell, which is ferrimagnetic, with a net moment of 5.00 μB per formula unit (μ₀M = 0.251 T). That doubt is from r²SCAN's search. Spins are opposed in all of the Fe1–Fe2 pairs at 3.43 Å and in none of the Fe2–Fe2 pairs at 3.76 Å. The moments within atomic spheres, whose radii are about 0.4 of each atom's shortest bond and so grow with it, are Fe1 −3.99, Fe2 3.71, O 0.07 μB. Tb's 4f moment is left out, since its 4f electrons are held in the core. r²SCAN searched the magnetic orders from 78 collinear starts, and its best with opposed spins was then relaxed in HSEsol, as were parallel spins. In HSEsol it lies 199 meV per Fe below them. In r²SCAN itself, the best order with opposed spins lies 280 meV per Fe below parallel spins.", "r²SCAN had relaxed the crystal to 11.85 Å³ per atom.", "Band gap (HSEsol): 3.02 eV, from the top of the valence bands at Γ in the majority spin to the bottom of the conduction bands at Γ in the other. The least direct gap within one spin is 3.15 eV, at Γ. On this structure r²SCAN's gap is 1.42 eV, and its least direct gap within one spin is 1.56 eV."]}, "run_times": {"this_calculation": ["The learned potential PET-OMat, first guess at the structure, which DFT may not use (80 atoms): 15 s on 4 vCPUs (AMD EPYC).", "Our DFT code, r²SCAN single point, 83 runs (80 atoms): from 9 s (3×3×3 k-mesh, light settings) to 3.8 min (3×3×3 k-mesh, spin-polarised, light settings) on 16 vCPUs, summing to 99 min.", "Our DFT code, r²SCAN single point, 2 runs (80 atoms, 2 k-points, spin-polarised): 41 to 58 s each on 4 vCPUs (AMD EPYC).", "Our DFT code, r²SCAN relaxation, 2 runs (80 atoms, 3×3×3 k-mesh, spin-polarised): 46 s (4 steps) and 48 s (5 steps) on 16 vCPUs.", "Our DFT code, HSEsol single point, 5 runs (80 atoms, spin-polarised): from 5.5 min to 17 min (both of those: 2 k-points) on 32 vCPUs, summing to 54 min.", "Our DFT code, PBEsol+U single point, 2 runs (80 atoms, 2×2×2 k-mesh, spin-polarised): 43 to 48 s each on 16 vCPUs (Intel Xeon).", "Our DFT code, HSEsol relaxation, 3 runs (80 atoms, 2 k-points, spin-polarised): from 15 min (5 steps) to 59 min (6 steps) on 32 vCPUs (AMD EPYC), summing to 94 min.", "Our DFT code, r²SCAN single point with band energies, 3 runs (80 atoms, 4×4×4 k-mesh, spin-polarised): from 36 s (bands at 2 k-points) to 42 s (bands at 8 k-points) on 16 vCPUs (AMD EPYC), summing to 1.9 min.", "Together these used 107 vCPU-hours."]}}